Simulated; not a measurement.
{"formula": "MgCu14Si", "space_group": "Amm2", "property": "relaxed structure and formation energy", "method": {"name": "r²SCAN", "program": "dft", "known_error": "On alloys and other crystals with few anions or none in our tests, it missed measured formation enthalpies by 0.05 eV per atom and volumes by 1.5% on average. Its competing phases and elements may have used any of our builds. Put on one zero, their energies agreed within 0.13 meV per atom in nine of ten, but about one magnetic run in fifty ended in another state."}, "notes": ["A learned potential took the relaxation's first steps, and DFT finished it. No distortion of lower symmetry was looked for, except any that an order of spins or orbitals brings, so the crystal may be unstable against one.", "The hull is built from a list of measured and predicted phases of these elements, in the same method. Most of those were relaxed by a learned potential and then loosely by DFT, which in a few left the potential's cell as it was.", "In our tests the cohesive energies of 22 transition metals missed by 0.4 eV per atom on average, and a compound carries its elements' errors in proportion.", "The states at the Fermi level are averaged over about 0.1 eV.", "A label such as Cu1 counts that element's sites, in the structure's order.", "The formation energy is relative to hcp Mg, fcc Cu and diamond Si.", "Our list of phases has no other structure of this formula, so none was compared."], "values": {"formation_energy_eV_per_atom": 0.003, "energy_above_hull_meV_per_atom": 61, "cohesive_energy_eV_per_atom": 3.8, "band_gap_eV": 0.0, "states_at_fermi_level_per_eV_per_atom": 0.31, "unenhanced_sommerfeld_coefficient_mJ_per_K2_per_mol_of_atoms": 0.74, "density_g_per_cm3": 8.25, "volume_Å3_per_atom": 11.85, "magnetic_order": "none", "dimensions_of_bonding": 3, "is_polar": true, "nearest_neighbours_Å": {"Cu–Cu": 2.5, "Cu–Si": 2.5, "Mg–Cu": 2.54}, "neighbours": {"Mg": "10 Cu (4 at 2.54, 4 at 2.58 and 2 at 2.65 Å) and 2 Si at 2.63 Å [anticuboctahedron]", "Cu1, Cu2 and Cu6": "12 Cu at 2.50 to 2.67 Å [anticuboctahedron]", "Cu3": "11 Cu at 2.52 to 2.63 Å and 1 Si at 2.57 Å [cuboctahedron]", "Cu4": "11 Cu at 2.50 to 2.63 Å and 1 Mg at 2.65 Å [cuboctahedron]", "Cu5": "2 Si at 2.50 and 2.57 Å, 8 Cu at 2.52 to 2.68 Å and 2 Mg at 2.54 Å", "Cu7": "10 Cu at 2.50 to 2.68 Å, 1 Si at 2.55 Å and 1 Mg at 2.58 Å [cuboctahedron]", "Si": "10 Cu (2 at 2.50, 4 at 2.55 and 4 at 2.57 Å) and 2 Mg at 2.63 Å [anticuboctahedron]"}, "lowest_mixture_of_other_formulas": [{"formula": "Cu", "share_of_atoms": 0.656}, {"formula": "Mg2Cu3Si", "space_group": "P6_3/mmc", "share_of_atoms": 0.188, "formation_energy_eV_per_atom": -0.241, "structure_is_from": "the Materials Project"}, {"formula": "Cu4Si", "space_group": "P2_13", "share_of_atoms": 0.156, "formation_energy_eV_per_atom": -0.081, "structure_is_from": "our own calculations"}], "energy_above_that_mixture_meV_per_atom": 61}, "structure": {"cell": {"a": 8.301, "b": 5.263, "c": 8.68}, "sites": [["Mg", "2a", 0, 0, 0], ["Cu", "2b", 0.5, 0, 0.1477], ["Cu", "2b", 0.5, 0, 0.6476], ["Cu", "4c", 0.246, 0, 0.3218], ["Cu", "4c", 0.2587, 0, 0.8219], ["Cu", "4d", 0, 0.2455, 0.7483], ["Cu", "4e", 0.5, 0.2459, 0.3977], ["Cu", "8f", 0.254, 0.2455, 0.5728], ["Si", "2a", 0, 0, 0.5013]], "relaxed_in": "r²SCAN", "before_relaxation": {"source": "a calculated one from the Alexandria database", "space_group": "Amm2", "cell": {"a": 8.385, "b": 5.441, "c": 8.646}, "sites": [["Mg", "2a", 0, 0, 0], ["Cu", "2b", 0.5, 0, 0.1295], ["Cu", "2b", 0.5, 0, 0.6324], ["Cu", "4c", 0.2456, 0, 0.3096], ["Cu", "4c", 0.2583, 0, 0.8133], ["Cu", "4d", 0, 0.2421, 0.7459], ["Cu", "4e", 0.5, 0.2436, 0.3807], ["Cu", "8f", 0.254, 0.2434, 0.562], ["Si", "2a", 0, 0, 0.4969]]}}, "notes_on_the_results": {"notes": ["No lower state came from starting with parallel spins."]}, "run_times": {"relaxation_and_ground_state": ["The learned potential PET-MAD, first guess at the structure, which DFT may not use (16 atoms): 9 s on 4 vCPUs (AMD EPYC).", "r²SCAN single point, 2 runs (16 atoms): 34 s (48 k-points, spin-polarised) and 34 s (180 k-points, light settings) on 4 vCPUs (Intel Xeon).", "r²SCAN single point, 3 runs (16 atoms): from 11 s to 48 s (both of those: 180 k-points, spin-polarised, light settings) on 16 vCPUs, summing to 87 s.", "r²SCAN relaxation, 2 runs (16 atoms): 26 s (180 k-points, 6 steps) and 93 s (1,152 k-points, 5 steps) on 16 vCPUs.", "r²SCAN single point with band energies (16 atoms, 256 k-points, bands at 222 k-points): 24 s on 16 vCPUs (AMD EPYC).", "Together these used 66 vCPU-minutes."]}}